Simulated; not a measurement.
{"formula": "Cu3VTeS3", "space_group": "R3m", "property": "Seebeck coefficient against doping and temperature", "of": {"carriers": "electrons"}, "method": {"name": "Boltzmann equation at a constant relaxation time, on r²SCAN's bands with spin–orbit coupling", "program": "The DFT code and BoltzTraP2 26.3.1", "known_error": "In our tests on 18 doped crystals with gaps under 1 eV in r²SCAN, it missed 76 measured coefficients by 24 μV/K in the median, and nine in ten by under 100."}, "notes": ["BoltzTraP2 interpolated the bands from 115 k-points that symmetry leaves distinct, and misses further points near the edges by about 1 meV.", "Each mass is that of one parabolic band with as many electrons and the same conductivity or Seebeck coefficient. Those are of the electrons alone, and count the undoped crystal's own among them.", "The values without an axis are for grains of all orientations side by side.", "While one sign of carrier conducts, the coefficient depends on how the relaxation time changes with energy, and not on its length. The second set of values has scattering in proportion to the density of states, which in doped crystals missed measurements by more, nearly always falling short, and sometimes had the wrong sign.", "Doping only moves the Fermi level in the static crystal's bands, which is crude at 10²¹ per cm³. Phonon drag and polarons are left out, and whether the crystal can be so doped or so heated isn't calculated.", "The remaining notes are on the crystal's structure and ground state.", "r²SCAN puts Cu's and Ag's filled d levels too high, so such a compound's gap is typically 0.6 to 1.1 eV too narrow, and can close."], "caution": "Some of these results are doubtful; see the notes after them.", "values": {"net_doping_per_cm3": [1e+18, 1e+19, 1e+20, 1e+21], "seebeck_coefficient_microvolt_per_K": {"300 K": [-681, -483, -289, -120], "600 K": [-764, -581, -384, -195], "900 K": [285, -455, -433, -242]}, "seebeck_coefficient_with_scattering_by_density_of_states_microvolt_per_K": {"300 K": [-609, -411, -218, -50], "600 K": [-500, -508, -314, -128], "900 K": [490, 230, -352, -186]}, "seebeck_coefficient_by_axis_microvolt_per_K": {"a": {"300 K": [-683, -485, -290, -123], "600 K": [-765, -581, -384, -195], "900 K": [294, -449, -430, -237]}, "c": {"300 K": [-678, -480, -285, -116], "600 K": [-762, -580, -382, -195], "900 K": [267, -466, -440, -250]}}, "conductivity_over_relaxation_time_1e18_per_ohm_m_s": {"300 K": [0.012, 0.12, 1.2, 9.6], "600 K": [0.0078, 0.077, 0.76, 6.7], "900 K": [0.05, 0.065, 0.55, 5.1]}, "conductivity_over_relaxation_time_by_axis_1e18_per_ohm_m_s": {"a": {"300 K": [0.012, 0.12, 1.2, 9.4], "600 K": [0.0076, 0.076, 0.75, 6.6], "900 K": [0.049, 0.064, 0.54, 5.0]}, "c": {"300 K": [0.013, 0.13, 1.3, 10], "600 K": [0.0081, 0.08, 0.79, 6.9], "900 K": [0.051, 0.068, 0.58, 5.3]}}, "undoped_seebeck_coefficient_microvolt_per_K": {"600 K": 488, "900 K": 393}, "undoped_seebeck_coefficient_with_scattering_by_density_of_states_microvolt_per_K": {"600 K": 716, "900 K": 479}, "undoped_seebeck_coefficient_by_axis_microvolt_per_K": {"a": {"600 K": 487, "900 K": 401}, "c": {"600 K": 492, "900 K": 376}}, "undoped_conductivity_over_relaxation_time_1e18_per_ohm_m_s": {"600 K": 0.0018, "900 K": 0.059}, "undoped_conductivity_over_relaxation_time_by_axis_1e18_per_ohm_m_s": {"a": {"600 K": 0.0017, "900 K": 0.058}, "c": {"600 K": 0.0019, "900 K": 0.06}}, "undoped_carriers_of_each_sign_per_cm3": {"600 K": 4.3e+16, "900 K": 1.7e+18}, "fermi_level_above_the_conduction_band_bottom_eV": {"300 K": [-0.14, -0.08, -0.02, 0.06], "600 K": [-0.35, -0.24, -0.12, 0.02], "900 K": [-0.53, -0.41, -0.23, -0.05]}, "conductivity_mass_in_electron_masses": {"300 K": [2.3, 2.3, 2.4, 2.9], "600 K": [3.7, 3.7, 3.7, 4.2], "900 K": [5.1, 5.1, 5.1, 5.5]}, "seebeck_mass_in_electron_masses": {"300 K": [4.3, 4.3, 4.3, 4.5], "600 K": [4.6, 4.6, 4.6, 4.6], "900 K": [4.6, 4.6, 4.6, 4.6]}, "highest_power_factor_over_relaxation_time_1e10_W_per_m_K2_s": {"300 K": 15, "600 K": 25, "900 K": 30}, "doping_at_that_power_factor_per_cm3": {"300 K": 6e+20, "600 K": 1e+21, "900 K": 1e+21}, "seebeck_coefficient_at_that_power_factor_microvolt_per_K": {"300 K": -157, "600 K": -195, "900 K": -242}, "gap_of_these_bands_eV": 0.88}, "structure": {"cell": {"a": 7.944, "c": 9.149}, "sites": [["Cu", "9b", 0.1622, 0.8378, 0], ["V", "3a", 0, 0, 0.1691], ["Te", "3a", 0, 0, 0.448], ["S", "9b", 0.1829, 0.8171, 0.7537]], "relaxed_in": "r²SCAN", "starting_structure": "a calculated one, made by putting other elements into a structure from the Materials Project or the Crystallography Open Database and relaxing it with the learned potential PET-OMat"}, "ground_state": {"method": "r²SCAN", "program": "dft", "energy_above_hull_meV_per_atom": 0, "magnetic_order": "none"}, "notes_on_the_results": {"notes": ["The undoped crystal's own electrons and holes change the coefficient by 10 μV/K or more up to 10¹⁸ per cm³ at 600 K and up to 10¹⁹ at 900 K, and the second set's often at heavier doping and lower temperature too. Those values, of which some even have their sign reversed, hang on the gap, and on giving electrons and holes the same relaxation time. r²SCAN usually makes a gap too narrow. HSE06 gives these bands a gap of 1.56 eV.", "The bands have a gap of 0.88 eV, against a gap of 0.94 eV without spin–orbit coupling.", "Within 0.3 eV of their bottom, the conduction bands have minima at the zone-boundary point k = (0.5, 0, 0.5) (3 valleys), at Γ (one valley, 0.11 eV higher), at the zone-boundary point k = (0.5, 0.5, 0) (3 valleys, in one spin–orbit branch, 0.16 eV higher) and at the zone-boundary point k = (0.5, 0.5, 0) (3 valleys, in one spin–orbit branch, 0.29 eV higher). Here k is in the reciprocal axes of the conventional cell. Valleys with a barrier of under 15 meV between them count as one. Where the coupling parts the spins, a valley that is named for a point may lie beside it.", "The undoped values hang on the gap, and the coefficient above all on the assumption that electrons and holes have the same relaxation time. At 600 K they hold only for a perfect crystal, since a real one's defects can outnumber so few carriers. At 300 K the gap is too wide for the sums to give them.", "The highest power factor is sought among the dopings of 10¹⁷ to 10²¹ per cm³ that give the coefficient the carriers' own sign, and leave the Fermi level within 0.5 eV of the gap. At 600 and 900 K it is still rising at one of those limits."]}, "run_times": {"this_property": ["r²SCAN+SOC single point with band energies, 2 runs (8 atoms, 112 k-points): 15 s (bands at 35 k-points) and 25 s (bands at 117 k-points) on 16 vCPUs (AMD EPYC).", "r²SCAN+SOC single point with band energies (8 atoms, 112 k-points, bands at 3 k-points): 29 s on 4 vCPUs (Intel Xeon).", "BoltzTraP2, band interpolation and Boltzmann transport (8 atoms, 16 bands, 115 irreducible k-points): 6 s on 4 vCPUs (AMD EPYC).", "BoltzTraP2, band interpolation and search for valleys (8 atoms, 16 bands, 115 irreducible k-points): 3 s on 4 vCPUs (AMD EPYC).", "Together these used 13 vCPU-minutes."]}}